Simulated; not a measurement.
{"formula": "CaPb3", "space_group": "Pm-3m", "property": "Bader charges", "method": {"name": "r²SCAN, with Bader's analysis of the density", "program": "our DFT code", "known_error": "In our tests on over 100 crystals, our DFT code's and VASP's mean charges of an element differed by 0.01 e in the median, and by about 0.3 e at most, in perchlorates, where our DFT code's match a calculation with all the electrons."}, "notes": ["A Bader charge is not an oxidation state: in a salt it's usually smaller, and in an alloy it also counts how the atoms share the space.", "Our own script averages the atoms' charges, and gives any maximum of the density on a bond between two like atoms of a non-metal or metalloid to those atoms.", "Electrons between the atoms, as in an electride, count as an atom's unless the density has a maximum there.", "The values leave out spin–orbit coupling."], "caution": "The crystal's structure or ground state is in some doubt; see the notes after the results.", "values": {"mean_charges_e": {"Ca": 1.34, "Pb": -0.45}, "mean_basin_volumes_Å3": {"Ca": 15.7, "Pb": 34.3}}, "structure": {"cell": {"a": 4.914}, "sites": [["Ca", "1a", 0, 0, 0], ["Pb", "3c", 0, 0.5, 0.5]], "relaxed_in": "r²SCAN", "starting_structure": "a measured one from the Crystallography Open Database"}, "ground_state": {"method": "r²SCAN", "program": "our DFT code", "energy_above_hull_meV_per_atom": 0, "magnetic_order": "none"}, "notes_on_the_results": {"notes": ["The remaining notes are on the crystal's structure and ground state.", "Learned potentials relaxed some other structures of this formula and put them higher, and DFT didn't calculate them, so one may still be lower."]}, "run_times": {"this_property": ["Our DFT code, r²SCAN single point with Bader charges (4 atoms, 2,048 k-points): 7 s on 4 vCPUs (AMD EPYC)."]}}